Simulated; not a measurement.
{"formula": "Tl4Zn3F10", "space_group": "I4/mmm", "property": "orbital make-up of the electronic states", "method": {"name": "r²SCAN, with Löwdin's projections of the states", "program": "our DFT code", "known_error": "In our tests on 61 crystals, our DFT code and VASP agreed within 0.05 eV on a centre and 1 point on a share nine times in ten, but another choice of orbitals often changes a share by 10 to 60% of itself, and typically moves a centre by 0.1 eV, or by 0.3 for an early metal's d and 0.7 for a metal's p."}, "notes": ["Our DFT code projects the states on free atoms' orbitals, made orthogonal by Löwdin's method, and our own script averages over energy, so counts and shares are approximate.", "A shell's centre is the mean energy of the middle 80% of its filled states, over all its element's atoms, and its marks are the means around their 10% and 90% points. Its count includes its share of the bonds, so a formally empty shell has one too.", "What a shell has below the lowest energy that is counted, as in the 2s bands of N, O and F, is left out, so its count can be short.", "In our tests against measurement (in arXiv:1505.05245 and arXiv:2007.11150), r²SCAN put the d states of Zn and Cd 1.6 to 3.2 eV too high.", "Energies are from the valence-band top, and states are counted down to −12 eV, or −17 for Tl 6s and Zn 3d. A shell may have gaps between its marks, so its centre is a mean and needn't be a level. Weight in a distant band can pull a mark far out, and the centre too.", "The shares of the highest filled and the lowest empty state are means over any states that are degenerate with them. Those within 0.3 eV can differ, since a flatter band nearby can outweigh that state.", "The rest of the states lies in shells that aren't named, such as most elements' outer s, or in no orbital, as between the atoms. Most metals' empty p shells aren't projected on, so their neighbours' counts and shares take in part of that weight.", "These states are calculated without spin–orbit coupling, which would split Tl 6p.", "The remaining notes are on the crystal's structure and ground state.", "Without spin–orbit coupling, the gap in r²SCAN of a halide of Tl or Pb is typically about 10% too narrow.", "With spin–orbit coupling a gap in r²SCAN is usually too narrow, so it needn't be nearer the real one than the gap without."], "structure": {"cell": {"a": 4.113, "c": 30.446}, "sites": [["Tl", "4e", 0, 0, 0.2967], ["Tl", "4e", 0, 0, 0.4322], ["Zn", "2a", 0, 0, 0], ["Zn", "4e", 0, 0, 0.1355], ["F", "4c", 0, 0.5, 0], ["F", "4e", 0, 0, 0.0677], ["F", "4e", 0, 0, 0.2008], ["F", "8g", 0, 0.5, 0.1359]], "relaxed_in": "r²SCAN", "starting_structure": "a calculated one from the Alexandria database"}, "values": {"filled_shells": {"Tl 6s": {"electrons_per_atom": 1.9, "centre_eV": -2.02, "lower_mark_eV": -5.0, "upper_mark_eV": -0.2}, "Tl 6p": {"electrons_per_atom": 0.5, "centre_eV": -3.32, "lower_mark_eV": -5.0, "upper_mark_eV": -1.5}, "Zn 3d": {"electrons_per_atom": 10.0, "centre_eV": -3.83, "lower_mark_eV": -5.3, "upper_mark_eV": -1.9}, "F 2p": {"electrons_per_atom": 5.7, "centre_eV": -3.05, "lower_mark_eV": -5.3, "upper_mark_eV": -1.3}}, "shares_within_0.3_eV_of_the_valence_band_top_percent": {"Tl 6s": 55, "F 2p": 41, "Zn 3d": 2, "Tl 6p": 1, "the rest": 1}, "shares_within_0.3_eV_of_the_conduction_band_bottom_percent": {"Tl 6p": 78, "F 2p": 7, "Tl 6s": 2, "the rest": 12}, "shares_of_the_highest_filled_state_percent": {"Tl 6s": 60, "F 2p": 38, "Zn 3d": 1, "the rest": 1}, "shares_of_the_lowest_empty_state_percent": {"Tl 6p": 79, "F 2p": 7, "Tl 6s": 2, "the rest": 13}}, "ground_state": {"method": "r²SCAN", "program": "our DFT code", "energy_above_hull_meV_per_atom": 0, "magnetic_order": "none"}, "run_times": {"this_property": ["Our DFT code, r²SCAN single point with density of states (17 atoms, 6×6×6 k-mesh, 14×14×14 k-mesh for the density of states): 50 s on 16 vCPUs (Intel Xeon)."]}}